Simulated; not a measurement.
{"formula": "NaBaSeF", "space_group": "P4/nmm", "property": "band gap", "method": {"name": "HSE06, without phonons or spin–orbit coupling, but for the values that name the coupling", "program": "dft", "known_error": "In our tests on 150 semiconductors to which it gave 1 to 4 eV, HSE06 missed the measured gap by 0.3 eV on average, and was up to about 1 eV too narrow in ionic ones."}, "notes": ["The change that spin–orbit coupling makes to the gap is from HSE06 made self-consistent with it.", "In our tests on 16 gaps under 4 eV, HSE06 with the coupling was 0.2 eV narrower than measured on average, and it can be 1 eV narrower in an ionic crystal."], "structure": {"origin_choice": 2, "cell": {"a": 4.418, "c": 9.77}, "sites": [["Na", "2a", 0.75, 0.25, 0], ["Ba", "2c", 0.25, 0.25, 0.3519], ["Se", "2c", 0.25, 0.25, 0.8133], ["F", "2b", 0.75, 0.25, 0.5]], "relaxed_in": "r²SCAN+rVV10", "starting_structure": "a calculated one, made by putting other elements into a structure from the Materials Project or the Crystallography Open Database and relaxing it with the learned potential PET-OMat"}, "values": {"band_gap_eV": 3.85, "gap_type": "direct", "valence_top_at": "Γ", "conduction_bottom_at": "Γ", "least_direct_gap_eV": 3.85, "band_gap_with_spin_orbit_eV": 3.71, "least_direct_gap_with_spin_orbit_eV": 3.71}, "ground_state": {"method": "r²SCAN+rVV10", "program": "dft", "energy_above_hull_meV_per_atom": 35, "band_gap_eV": 3.46, "magnetic_order": "none"}, "run_times": {"this_property": ["HSE06 single point with band energies (8 atoms, 36 k-points, bands at 3 k-points): 18 s on 16 vCPUs (Intel Xeon).", "r²SCAN+SOC single point with band energies (8 atoms, 32 k-points, with a search for the band edges over many further k-points): 6 s on 16 vCPUs (Intel Xeon).", "HSE06+SOC single point (8 atoms, 36 k-points): 61 s on 16 vCPUs (Intel Xeon).", "r²SCAN single point, 2 runs (8 atoms): 7 s (75 k-points) and 9 s (196 k-points) on 4 vCPUs (Intel Xeon).", "r²SCAN single point with band energies, 2 runs (8 atoms, 75 k-points): 4 s (bands at 3 k-points) and 18 s (bands at 58 k-points) on 4 vCPUs (Intel Xeon).", "Together these used 25 vCPU-minutes."]}}